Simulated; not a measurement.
{"formula": "Ba6P2I3Cl", "space_group": "C2/m", "property": "plasma frequency and Fermi velocity", "method": {"name": "r²SCAN+rVV10", "program": "The DFT code and BoltzTraP2 26.3.1", "known_error": "In our tests on 28 metals, its plasma frequencies missed the measured ones by 13% in the median and were mostly too high, most of all in the magnets Fe and FeSn, at 1.7 and 2.6 times the measured."}, "notes": ["BoltzTraP2 interpolated the bands from 150 irreducible k-points. The sums over the Fermi surface are at 300 K, without spin–orbit coupling. The plasma frequency is Drude's, unscreened. All electrons are taken to have one mean free path λ, which isn't calculated. Correlations that make electrons heavier are left out."], "structure": {"cell": {"a": 8.089, "b": 13.985, "c": 8.533, "beta": 108.27}, "sites": [["Ba", "4i", 0.2249, 0, 0.2091], ["Ba", "8j", 0.2431, 0.3275, 0.2117], ["P", "4g", 0, 0.1671, 0], ["I", "2c", 0, 0, 0.5], ["I", "4h", 0, 0.3366, 0.5], ["Cl", "2b", 0, 0.5, 0]], "relaxed_in": "r²SCAN+rVV10", "starting_structure": "a calculated one from the Alexandria database"}, "values": {"plasma_frequency_eV": 2.83, "rms_fermi_velocity_1e5_m_per_s": 5.41, "resistivity_times_mean_free_path_1e-16_ohm_m2": 34.4, "lowest_plasma_frequency_eV": 2.52, "highest_plasma_frequency_eV": 3.02, "resistivity_times_mean_free_path_along_best_axis_1e-16_ohm_m2": 31.3, "resistivity_times_mean_free_path_along_worst_axis_1e-16_ohm_m2": 39.8}, "ground_state": {"method": "r²SCAN+rVV10", "program": "dft", "energy_above_hull_meV_per_atom": 0, "magnetic_order": "none"}, "notes_on_the_results": {"notes": ["The plasma frequency is 3.02 eV along b, 2.93 at 11° from a and 2.52 at 11° from the normal to the ab plane, with a root mean square of 2.83. On their own k-mesh, these sums have 0.40 states per eV and atom at the Fermi level.", "The resistivity times λ is 31.3 × 10⁻¹⁶ Ω m² along b, 33.2 at 10° from a and 39.8 at 10° from the normal to the ab plane, with a harmonic mean of 34.4."]}, "run_times": {"this_property": ["r²SCAN+rVV10 single point with band energies, 3 runs (12 atoms, 96 k-points): from 24 s (bands at 55 k-points) to 91 s (bands at 320 k-points) on 16 vCPUs (Intel Xeon), summing to 2.5 min.", "BoltzTraP2, band interpolation and Boltzmann transport, 2 runs (12 atoms, 5 bands): 2 s (55 irreducible k-points) and 2 s (150 irreducible k-points) on 4 vCPUs (AMD EPYC).", "Together these used 40 vCPU-minutes."]}}